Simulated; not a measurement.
{"formula": "Ag(C6H4N2)2(NO3)", "space_group": "C2", "property": "spin–orbit splittings at the band edges", "method": {"name": "r²SCAN with spin–orbit coupling", "program": "dft", "known_error": "In our tests on 11 semiconductors with no atom heavier than tellurium, r²SCAN's split-off energies were typically 5% under the measured ones (in Carrier and Wei, arXiv:cond-mat/0403409), while its gaps are usually too narrow, and its spin splittings have had only one test against measurement (Sakano et al., arXiv:1205.3005)."}, "notes": ["The bands, and so the gap, were made self-consistent with spin–orbit coupling, with no atom moved.", "Coordinates of k are in the reciprocal axes of the conventional cell.", "The remaining notes are on the crystal's structure and ground state.", "r²SCAN+rVV10 puts Cu's and Ag's filled d levels too high, so such a compound's gap is typically 0.6 to 1.1 eV too narrow, and can close."], "values": {"r²SCAN_gap_without_the_coupling_eV": 1.88, "r²SCAN_gap_with_the_coupling_eV": 1.86, "valence_top_at": "zone-boundary point k = (1, 0, −0.5)", "conduction_bottom_at": "zone-boundary point k = (1, 0, −0.5)", "valence_spin_splitting_meV": 1, "valence_spin_splitting_coefficient_α_eV_Å": "under 0.05", "conduction_spin_splitting_meV": 0, "conduction_spin_splitting_coefficient_α_eV_Å": "under 0.05"}, "structure": {"cell": {"a": 27.087, "b": 6.385, "c": 3.535, "beta": 94.25}, "sites": [["Ag", "2a", 0, -0.0046, 0], ["C", "4c", 0.096, 0.2566, 0.0374], ["C", "4c", 0.1107, 0.9201, 0.8397], ["C", "4c", 0.1449, 0.3141, 0.0059], ["C", "4c", 0.1604, 0.9677, 0.7965], ["C", "4c", 0.178, 0.1696, 0.88], ["C", "4c", 0.1917, 0.8086, 0.667], ["O", "2b", 0, 0.3635, 0.5], ["O", "4c", 0.0347, 0.6582, 0.3624], ["N", "2b", 0, 0.559, 0.5], ["N", "4c", 0.0792, 0.0626, 0.9554], ["N", "4c", 0.2159, 0.6745, 0.5613], ["H", "4c", 0.0691, 0.3664, 0.1348], ["H", "4c", 0.0957, 0.7659, 0.7727], ["H", "4c", 0.1571, 0.4707, 0.0823], ["H", "4c", 0.2162, 0.2091, 0.8445]], "relaxed_in": "r²SCAN+rVV10", "starting_structure": "a measured one from the Crystallography Open Database"}, "ground_state": {"method": "r²SCAN+rVV10", "program": "dft", "energy_above_hull_meV_per_atom": 428, "magnetic_order": "none"}, "notes_on_the_results": {"notes": ["Without the coupling, neither edge is a threefold level that lies clear of the other bands, so no split-off energy is given.", "Spins at the valence edge: the band's two branches lie within 1 meV of each other. Near the zone-boundary point k = (1, 0, −0.5) they have no splitting that is linear in k, or one with a coefficient under 0.05 eV Å. The fit gives about 0.022, which is too small to be resolved here.", "Spins at the conduction edge: the band's two branches lie within 1 meV of each other. Near the zone-boundary point k = (1, 0, −0.5) they have no splitting that is linear in k, or one with a coefficient under 0.05 eV Å. The fit gives about 0.006, which is too small to be resolved here.", "The remaining notes are on the crystal's structure and ground state.", "Its volume ends 8% smaller than in the measured structure from which it began. The calculation leaves out thermal and zero-point expansion."]}, "run_times": {"this_property": ["r²SCAN single point (29 atoms, 40 k-points): 14 s on 4 vCPUs (AMD EPYC).", "r²SCAN single point (29 atoms, 128 k-points): 12 s on 16 vCPUs (AMD EPYC).", "r²SCAN single point with band energies, 3 runs (29 atoms, 40 k-points): from 9 s (bands at 31 k-points) to 12 s (bands at 66 k-points) on 16 vCPUs (AMD EPYC), summing to 30 s.", "r²SCAN+SOC single point with band energies (29 atoms, 40 k-points, with a search for the band edges over many further k-points): 63 s on 16 vCPUs (AMD EPYC).", "Together these used 29 vCPU-minutes."]}}